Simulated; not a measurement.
{"formula": "SrAuSi3", "space_group": "I4mm", "property": "orbital make-up of the electronic states", "method": {"name": "r²SCAN, with Löwdin's projections of the states", "program": "our DFT code", "known_error": "In our tests on 61 crystals, our DFT code and VASP agreed within 0.05 eV on a centre and 1 point on a share nine times in ten, but another choice of orbitals often changes a share by 10 to 60% of itself, and typically moves a centre by 0.1 eV, or by 0.3 for an early metal's d and 0.7 for a metal's p."}, "notes": ["Our DFT code projects the states on free atoms' orbitals, made orthogonal by Löwdin's method, and our own script averages over energy, so counts and shares are approximate.", "A shell's centre is the mean energy of the middle 80% of its filled states, over all its element's atoms, and its marks are the means around their 10% and 90% points. Its count includes its share of the bonds, so a formally empty shell has one too.", "Energies are from the Fermi level, and states are counted down to −12 eV, or −17 for Si 3p. A shell may have gaps between its marks, so its centre is a mean and needn't be a level. Weight in a distant band can pull a mark far out, and the centre too.", "Densities of states are of both spins, and are converged to about 5%, except beside narrow peaks and in dips. Those at the Fermi level are averaged over about 0.1 eV, so beside a steep edge they take in its tail.", "The rest of the states lies in shells that aren't named, such as most elements' outer s, or in no orbital, as between the atoms. Most metals' empty p shells aren't projected on, so their neighbours' counts and shares take in part of that weight.", "The empty d shell of Sr is projected on for the shares, and not for the counts.", "The d shell of Sr is wide enough to take in part of the neighbours' states, so its weight at the Fermi level can be too high.", "These states are calculated without spin–orbit coupling, which would split Au 5d."], "values": {"filled_shells": {"Au 5d": {"electrons_per_atom": 9.5, "centre_eV": -6.03, "lower_mark_eV": -7.4, "upper_mark_eV": -4.1}, "Si 3p": {"electrons_per_atom": 3.0, "centre_eV": -3.92, "lower_mark_eV": -8.6, "upper_mark_eV": -0.9}}, "states_at_the_fermi_level_per_eV_per_atom": 0.24, "mean_states_per_eV_per_atom_in_ranges_from_the_fermi_level": {"−1.5 to 0 eV": 0.33, "−0.3 to 0 eV": 0.3, "0 to 0.3 eV": 0.21, "0 to 1.5 eV": 0.25}, "shares_at_the_fermi_level_percent": {"Si 3p": 61, "Sr 4d": 10, "Au 5d": 5, "the rest": 23}, "states_at_the_fermi_level_per_eV_per_atom_of_its_element": {"Sr 4d": 0.12, "Au 5d": 0.066, "Si 3p": 0.25}}, "structure": {"cell": {"a": 4.42, "c": 9.936}, "sites": [["Sr", "2a", 0, 0, 0], ["Au", "2a", 0, 0, 0.3656], ["Si", "2a", 0, 0, 0.6195], ["Si", "4b", 0, 0.5, 0.2431]], "relaxed_in": "r²SCAN", "starting_structure": "a calculated one from the Materials Project"}, "ground_state": {"method": "r²SCAN", "program": "our DFT code", "energy_above_hull_meV_per_atom": 77, "magnetic_order": "none"}, "notes_on_the_results": {"notes": ["Within 1.5 eV of the Fermi level the density of states, per eV and atom and averaged over about 0.1 eV, is highest (0.42) at the lower end of that range. Within 1.5 eV of the Fermi level it is lowest (0.16) at +0.70 eV."]}, "run_times": {"this_property": ["Our DFT code, r²SCAN single point with density of states, 2 runs (5 atoms, 9×9×9 k-mesh, 16×16×16 k-mesh for the density of states): 47 to 66 s each on 4 vCPUs (Intel Xeon).", "Of these, the runs added for the analysis of the shells (methods run: r²SCAN) used 4.4 vCPU-minutes.", "Of these, the runs added for the analysis of the Fermi level (methods run: r²SCAN) used 3.1 vCPU-minutes.", "A calculation may also rest on runs that weren't added for it."]}}